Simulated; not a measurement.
{"formula": "CaSnO3", "space_group": "R-3c", "property": "effective masses", "method": {"name": "r²SCAN without spin–orbit coupling or phonons, as the bare bands' conductivity masses, averaged over each edge's carriers at 300 K", "program": "The DFT code and BoltzTraP2 26.3.1", "known_error": "In our tests against HSE06 with spin–orbit coupling, r²SCAN's mean masses were 8% off for the electrons of 12 semiconductors and 13% off for the holes of nine, which were mostly too light."}, "notes": ["A carrier's mass is the harmonic mean over directions.", "The distance to the next band is the least at one k-point, among the states within 0.1 eV of the edge.", "Coordinates of k are in the reciprocal axes of the conventional cell.", "The remaining notes are on the crystal's structure and ground state.", "The gap in r²SCAN is typically 20 to 30% too narrow, by our tests."], "values": {"electron_mass_mₑ": 0.41, "electron_masses_by_direction_mₑ": {"in the ab plane": 0.44, "along c": 0.35}, "electron_density_of_states_mass_mₑ": 0.4, "effective_density_of_conduction_states_at_300_K_per_cm3": 6.4e+18, "conduction_bottom_at": "Γ", "distance_to_the_next_conduction_band_eV": 3.02, "hole_mass_mₑ": 2.3, "hole_masses_by_direction_mₑ": {"in the ab plane": 2.1, "along c": 2.9}, "hole_density_of_states_mass_mₑ": 5.7, "effective_density_of_valence_states_at_300_K_per_cm3": 3.4e+20, "valence_top_at": "zone-boundary point k = (0, 0.5, 1)", "distance_to_the_next_valence_band_eV": 0.04}, "structure": {"cell": {"a": 5.639, "c": 13.65}, "sites": [["Ca", "6a", 0, 0, 0.25], ["Sn", "6b", 0, 0, 0], ["O", "18e", 0.4081, 0, 0.25]], "relaxed_in": "r²SCAN", "starting_structure": "a calculated one from the Open Quantum Materials Database"}, "ground_state": {"method": "r²SCAN", "program": "dft", "energy_above_hull_meV_per_atom": 35, "magnetic_order": "none"}, "notes_on_the_results": {"notes": ["The remaining notes are on the crystal's structure and ground state.", "The crystal lies 35 meV per atom above another structure of this formula, a measured one (COD 9015404) in space group Pnma."]}, "run_times": {"this_property": ["r²SCAN single point with band energies, 2 runs (10 atoms, 4×4×4 k-mesh): 7 s (bands at 41 k-points) and 8 s (bands at 49 k-points) on 4 vCPUs (AMD EPYC).", "r²SCAN single point with band energies, 4 runs (10 atoms, 4×4×4 k-mesh): from 7 s (bands at 262 k-points) to 11 s (bands at 320 k-points) on 16 vCPUs (AMD EPYC), summing to 35 s.", "BoltzTraP2, band interpolation and Boltzmann transport (10 atoms, 5 bands, 597 irreducible k-points): 31 s on 4 vCPUs (AMD EPYC).", "Together these used 12 vCPU-minutes."]}}